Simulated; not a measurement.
{"formula": "YMoF6", "space_group": "R-3", "property": "a calculation that gave no result", "of": {"calculation": "magnetocrystalline anisotropy", "settings": {"functional": "r2SCAN", "self-consistent": false}}, "method": {"name": "magnetocrystalline anisotropy, for the crystal as relaxed in r²SCAN+U (U = 2.7 eV on Mo)", "program": "dft"}, "notes": ["The remaining notes are on the crystal's structure and ground state.", "The gap in r²SCAN+U may be too narrow, but a U on Mo or W can also open a gap in a crystal that is really a metal.", "r²SCAN+U can choose the wrong magnetic order, or give one to a crystal that really has none."], "structure": {"cell": {"a": 5.802, "c": 14.71}, "sites": [["Y", "3a", 0, 0, 0], ["Mo", "3b", 0, 0, 0.5], ["F", "18f", 0.0094, 0.4328, 0.2479]], "relaxed_in": "r²SCAN+U (U = 2.7 eV on Mo)", "starting_structure": "a calculated one from the Alexandria database"}, "ground_state": {"method": "r²SCAN+U", "program": "dft", "energy_above_hull_meV_per_atom": 53, "magnetic_order": "antiferromagnetic"}, "notes_on_the_results": {"notes": ["The anisotropy is not settled, since the spins' response to spin–orbit coupling could not be solved in second variation. Self-consistent runs, which don't need that response, weren't made."]}, "run_times": {"this_calculation": ["r²SCAN single point with force-theorem magnetic anisotropy, stopped by an error (16 atoms, 32 k-points, spin-polarised): 19 s on 16 vCPUs (AMD EPYC).", "r²SCAN single point (16 atoms, 32 k-points, spin-polarised): 20 s on 4 vCPUs (AMD EPYC).", "pymatgen, Ewald sums of magnetic dipoles: 2 s on 4 vCPUs (AMD EPYC).", "Together these used 6.5 vCPU-minutes."]}}